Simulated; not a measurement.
{"formula": "FeRh3Ga4", "space_group": "P4/mmm", "property": "magnetocrystalline anisotropy and orbital moments", "method": {"name": "r²SCAN with spin–orbit coupling, in the projected form, by second variation, summed by tetrahedra", "program": "dft", "known_error": "On 20 ferromagnetic metals in our tests, given their measured structures and orders, it had the measured easy direction for 16 and the anisotropy constant within a factor of two for 10, but another order can reverse its sign. r²SCAN has no unique form for spins that can tilt. On 60 random magnets with small cells, in the DFT code but with smearing, older PAW data and coarser k-meshes, the spin–orbit part in its multicollinear form, which we trust less, differed from the projected form's by a median of 21%, and had the other sign for 6. In the projected form, second variation came within 10% of self-consistent runs for 56 of the 58 of those that had both."}, "notes": ["These values belong to the calculated collinear order, which may well not be the real one, and another order would have others.", "In the calculated order, spins are opposed in half of the Fe–Fe pairs at 2.96 Å and in all at 4.19 Å. The real crystal's pattern can be another.", "The anisotropy is for 0 K, and includes the dipolar energy. We haven't tested the orbital moments against measurements.", "An element's sites are numbered as they come in the structure.", "The remaining notes are on the crystal's structure and ground state.", "r²SCAN puts the magnetic metals Cr, Fe and Co too low in energy beside many of their compounds, so one that has been made can seem unstable, most of all where that element is among its competing phases.", "r²SCAN can give a metal moments that are too large, or that the real one lacks, and can choose the wrong order."], "caution": "The crystal's structure or ground state is in some doubt; see the notes after the results.", "values": {"anisotropy_constant_MJ_per_m3": 0.25, "anisotropy_energy_meV_per_magnetic_atom": 0.17, "easy_axis": "c", "hard_axis": "b", "direction_is_clear_of_the_k_point_error": true, "orbital_moments_μB": {"spins along c": {"Fe": 0.063, "Rh2": 0.006}, "spins along a": {"Fe": 0.055, "Rh2": 0.0}}}, "structure": {"cell": {"a": 2.965, "c": 12.155}, "sites": [["Fe", "1a", 0, 0, 0], ["Rh", "1b", 0, 0, 0.5], ["Rh", "2g", 0, 0, 0.2499], ["Ga", "2h", 0.5, 0.5, 0.1217], ["Ga", "2h", 0.5, 0.5, 0.3736]], "relaxed_in": "r²SCAN", "starting_structure": "a calculated one from the Alexandria database"}, "ground_state": {"method": "r²SCAN", "program": "dft", "energy_above_hull_meV_per_atom": 55, "magnetic_order": "antiferromagnetic"}, "notes_on_the_results": {"notes": ["Spin–orbit coupling is added to the collinear state by second variation. In r²SCAN the spin moments within atomic spheres are Fe ±2.45, Rh2 ±0.03 μB.", "The easiest direction is c. Spins along a cost 0.168 meV per magnetic atom more, and along b, the hardest, 0.395. The barrier between the first two is K = 0.253 MJ/m³, to within about 0.007 from the k-points and how they are summed. The order has less symmetry than the crystal, and this is for the domain whose spins are reversed by the shortest step along b and kept by that along a.", "In meV per magnetic atom, the energy along a less that along c is made of +0.182 from spin–orbit coupling in second variation with smearing, +0.008 from removing the smearing and −0.021 from the dipolar fields between the atoms (without a sample's shape). Half the change in each element's spin–orbit energy is Fe +0.047, Rh +0.169, Ga −0.028. That splits what two elements cause together equally between them, and would add up to the first part if second order were exact.", "Orbital moments are means over a site's atoms, projected on orthogonalised (Löwdin) atomic orbitals, in second variation, and positive where parallel to the atom's spin.", "The dipolar part is summed over the spin density of the run without spin–orbit coupling. It leaves out each atom's field on itself, taking an atom to be all the points that lie nearest to it. With touching spheres as the atoms, it would be −0.018 meV per magnetic atom, in place of −0.021.", "In its projected form, r²SCAN sees the spin density only along the direction that is being tested, so a tilt of the spins away from that direction has no exchange field.", "The finest k-mesh has 1,760 points. The directions' energies are summed on it by tetrahedra, which have no smearing but converge more slowly with the k-mesh. The density, the spin and orbital moments and the elements' shares have a Gaussian smearing of 0.1 eV. The PAW data and the cutoff, of 561 eV, are the defaults of the DFT code.", "The remaining notes are on the crystal's structure and ground state.", "In its magnetic order, a distortion strains the crystal by up to 0.6%, which is averaged out in the structure that is given."]}, "run_times": {"this_property": ["r²SCAN single point (16 atoms, 220 k-points, spin-polarised): 34 s on 8 vCPUs (Intel Xeon).", "NumPy and SciPy, dipolar sum over the spin density: 7 s on 8 vCPUs (Intel Xeon).", "r²SCAN single point with force-theorem magnetic anisotropy, continued from the converged state, 2 runs (16 atoms, 220 k-points, spin-polarised): 91 s and 5.9 min (1,760-point k-mesh for the non-self-consistent bands) on 8 vCPUs (Intel Xeon).", "Together these used 65 vCPU-minutes."]}}